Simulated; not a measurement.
{"formula": "Fe2NiSi", "space_group": "F-43m", "property": "shifts of the vibrations at Γ with pressure", "method": {"name": "harmonic modes at Γ, from force constants by displacements in r²SCAN, in cells with 2% less and more volume, with the shape and atoms relaxed, in the same magnetic order", "program": "The DFT code, with our own scripts for the modes and their slopes", "known_error": "In our only test on a metal, Sb, the slope was nearly twice the measured one, while in 14 insulators without moments, half of 62 measured slopes, all under 10 cm⁻¹ per GPa, were met within 0.4."}, "notes": ["A Grüneisen parameter is −d ln ν/d ln V, and a slope is that times the frequency over the bulk modulus, both at zero pressure and 0 K.", "In our tests on 20 non-magnetic metals in r²SCAN, 1.5 times the k-points along each axis changed the highest line's Grüneisen parameter by 3% or less in 18, and by 10 and 14% in the other two.", "In our tests, two codes' Grüneisen parameters differed by up to 0.15 for lines above 170 cm⁻¹, and mostly by up to 0.4 for those from 90 to 150, and none under 90 was compared.", "The k-points can move a metal's low modes far: in our tests a denser mesh raised one by half in one metal, and made a large imaginary one real in another.", "The remaining notes are on the crystal's structure and ground state.", "r²SCAN puts the magnetic metals Cr, Fe and Co too low in energy beside many of their compounds, so one that has been made can seem unstable, most of all where that element is among its competing phases.", "r²SCAN can give a metal moments that are too large, or that the real one lacks, and can choose the wrong order."], "caution": "Some of these results are doubtful; see the notes after them.", "structure": {"cell": {"a": 5.624}, "sites": [["Fe", "4a", 0, 0, 0], ["Fe", "4c", 0.25, 0.25, 0.25], ["Ni", "4b", 0.5, 0.5, 0.5], ["Si", "4d", 0.75, 0.75, 0.75]], "relaxed_in": "r²SCAN", "starting_structure": "a calculated one from the Materials Cloud three-dimensional crystals database, as copied in the data set Massive Atomic Diversity"}, "values": {"highest_mode_slope_cm-1_per_GPa": 3.1, "highest_mode_gruneisen_parameter": 1.96, "least_gruneisen_parameter_of_modes_from_50_cm-1": 1.9, "modes": [{"frequency_cm-1": 249, "symmetry": "T2", "allowed_in": "Raman and infrared", "gruneisen_parameter": 1.94, "slope_cm-1_per_GPa": 2.3, "kinetic_energy_and_motion": "Ni 67%, Fe 33%"}, {"frequency_cm-1": 275, "symmetry": "T2", "allowed_in": "Raman and infrared", "gruneisen_parameter": 1.9, "slope_cm-1_per_GPa": 2.5, "kinetic_energy_and_motion": "Fe 77%, Si 23%; stretches Fe–Si"}, {"frequency_cm-1": 327, "symmetry": "T2", "allowed_in": "Raman and infrared", "gruneisen_parameter": 1.96, "slope_cm-1_per_GPa": 3.1, "kinetic_energy_and_motion": "Si 63%, Fe 34%; stretches Fe–Si"}], "bulk_modulus_GPa": 210}, "ground_state": {"method": "r²SCAN", "program": "dft", "energy_above_hull_meV_per_atom": 13, "magnetic_order": "ferromagnetic"}, "notes_on_the_results": {"notes": ["If it's really a metal, free electrons largely hide the infrared lines.", "A separate calculation of its harmonic spectrum, by frozen waves, found no imaginary mode at its own wavevectors."]}, "run_times": {"this_property": ["r²SCAN relaxation in a fixed cell, 3 runs (4 atoms, 17×17×17 k-mesh, spin-polarised, 1 step): 9 s each on 16 vCPUs (AMD EPYC), summing to 27 s.", "r²SCAN finite-difference Γ-point phonons with their ground state, 3 runs (4 atoms, 17×17×17 k-mesh, spin-polarised): 2.1 to 2.2 min each on 16 vCPUs (AMD EPYC), summing to 6.4 min.", "Together these used 1.8 vCPU-hours."]}}